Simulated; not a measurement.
{"formula": "CaZnTi2O6", "space_group": "C2/c", "property": "relaxed structure and formation energy", "method": {"name": "r²SCAN", "program": "dft", "known_error": "On oxides and halides in our tests, it missed measured formation enthalpies by 0.07 eV per atom and volumes by 1% on average. Its competing phases and elements may have used any of our builds. Put on one zero, their energies agreed within 0.13 meV per atom in nine of ten, but about one magnetic run in fifty ended in another state."}, "notes": ["A learned potential took the relaxation's first steps, and DFT finished it. No distortion of lower symmetry was looked for, except any that an order of spins or orbitals brings, so the crystal may be unstable against one.", "The hull is built from a list of measured and predicted phases of these elements, in the same method. Most of those were relaxed by a learned potential and then loosely by DFT, which in a few left the potential's cell as it was.", "In our tests the cohesive energies of 22 transition metals missed by 0.4 eV per atom on average, and a compound carries its elements' errors in proportion.", "A label such as O1 counts that element's sites, in the structure's order.", "The formation energy is relative to fcc Ca, hcp Zn, ω-Ti (lower in r²SCAN than its usual form) and O₂ molecules.", "Our list of phases has no other structure of this formula, so none was compared.", "In a wide-gap oxide of Ti, V, Nb, Ta, Mo or W, the gap in r²SCAN is typically 0 to 15% below the measured edge of absorption, by our tests."], "structure": {"cell": {"a": 9.318, "b": 10.58, "c": 6.095, "beta": 114.59}, "sites": [["Ca", "4e", 0, 0.1013, 0.25], ["Zn", "4e", 0, 0.7995, 0.25], ["Ti", "8f", 0.1505, 0.4185, 0.1846], ["O", "8f", 0.1033, 0.2602, 0.0761], ["O", "8f", 0.1161, 0.4509, 0.4613], ["O", "8f", 0.1348, 0.0752, 0.6763]], "relaxed_in": "r²SCAN", "before_relaxation": {"source": "a calculated one from the Alexandria database", "space_group": "C2/c", "cell": {"a": 9.461, "b": 10.718, "c": 6.154, "beta": 114.55}, "sites": [["Ca", "4e", 0, 0.1012, 0.25], ["Zn", "4e", 0, 0.7993, 0.25], ["Ti", "8f", 0.1513, 0.4187, 0.1854], ["O", "8f", 0.1013, 0.2611, 0.0775], ["O", "8f", 0.1169, 0.4533, 0.4601], ["O", "8f", 0.1351, 0.0755, 0.676]]}}, "values": {"formation_energy_eV_per_atom": -2.997, "energy_above_hull_meV_per_atom": 58, "cohesive_energy_eV_per_atom": 5.99, "band_gap_eV": 3.87, "gap_is_direct": false, "least_direct_gap_eV": 3.9, "density_g_per_cm3": 3.61, "volume_Å3_per_atom": 13.66, "magnetic_order": "none", "dimensions_of_bonding": 3, "is_polar": false, "nearest_neighbours_Å": {"Ti–O": 1.79, "Zn–O": 1.92, "Ca–O": 2.39}, "neighbours": {"Ca": "6 O at 2.39 Å", "Zn": "4 O (2 at 1.92 and 2 at 2.00 Å) [ZnO₄, with angles of 94, 97, 111 and 142°]", "Ti": "5 O (4 at 1.79 to 1.87 and 1 at 2.29 Å) [distorted TiO₅ trigonal bipyramid]", "O1": "1 Ti at 1.79 Å, 1 Zn at 1.92 Å (Ti–O–Zn 129°) and 1 Ca at 2.39 Å", "O2": "3 Ti (2 at 1.87 and 1 at 2.29 Å, the nearest two 138° apart)", "O3": "1 Ti at 1.82 Å, 1 Zn at 2.00 Å (Ti–O–Zn 123°) and 2 Ca at 2.39 Å"}, "shortest_distances_of_other_pairs_Å": {"Ca–Zn": 3.19, "Ti–Ti": 3.22, "Zn–Ti": 3.35, "Ca–Ti": 3.63, "Ca–Ca": 3.73}, "lowest_mixture_of_other_formulas": [{"formula": "CaTiO3", "space_group": "Pnma", "share_of_atoms": 0.5, "formation_energy_eV_per_atom": -3.447, "structure_is_from": "the Materials Project"}, {"formula": "Zn2Ti3O8", "space_group": "P4_332", "share_of_atoms": 0.433, "formation_energy_eV_per_atom": -2.822, "structure_is_from": "the Materials Project"}, {"formula": "ZnO", "space_group": "P6_3mc", "share_of_atoms": 0.067, "formation_energy_eV_per_atom": -1.636, "structure_is_from": "the Materials Project"}], "energy_above_that_mixture_meV_per_atom": 58}, "notes_on_the_results": {"notes": ["Through its 6 O, Ca shares edges with 2 Ca and 3 Zn, and corners with 6 Ti. Through its 4 O, Zn shares edges with 3 Ca, and corners with 4 Ti. Through its 5 O, Ti shares edges with 2 Ti, and corners with 3 Ca, 2 Zn and 2 Ti (Ti–O–Ti 138°).", "No moments survive from a start with parallel spins.", "The band gap is indirect, from the zone-boundary point k = (0, 1, 0) to a point near k = (0.08, 0.87, 0.18). At their nearest, the two edges' k-points lie 0.24 Å⁻¹ apart. The least direct gap lies at a point near k = (0.04, 0.97, −0.16). Here k is in the reciprocal axes of the conventional cell."]}, "run_times": {"relaxation_and_ground_state": ["The learned potential PET-MAD, first guess at the structure, which DFT may not use (20 atoms): 15 s on 4 vCPUs (AMD EPYC).", "r²SCAN single point (20 atoms, 36 k-points, spin-polarised): 20 s on 4 vCPUs (AMD EPYC).", "r²SCAN single point (20 atoms, 144 k-points): 8 s on 16 vCPUs (AMD EPYC).", "r²SCAN relaxation (20 atoms, 36 k-points, 5 steps): 9 s on 16 vCPUs (AMD EPYC).", "r²SCAN single point with band energies, 3 runs (20 atoms, 36 k-points): from 9 s (bands at 46 k-points) to 12 s (bands at 65 k-points) on 16 vCPUs (AMD EPYC), summing to 30 s.", "Together these used 15 vCPU-minutes."]}}